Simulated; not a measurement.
{"formula": "Ag6SiO4(SeO4)", "space_group": "I4_1/amd", "property": "point defect", "of": {"defect": "B on Si's site"}, "method": {"name": "HSE06 supercell at one k-point, with the atoms held where r²SCAN left them after a search in PBEsol, and corrected for its size", "program": "VASP 6.6.1, with our DFT code for the band gap and the permittivities, and pydefect 0.10.1 for the correction", "known_error": "Only two deep acceptors' levels were checked, which were 0.06 and 0.13 eV deeper than measured; those tests had no host whose gap r²SCAN closes."}, "notes": ["Charges from +1 to −1 were calculated, in a supercell of 64 atoms whose images lie 9.9 Å apart. There, at one mean-value k-point, away from Γ, VASP relaxed eight defect structures with PBEsol, and then, with r²SCAN, the best at each charge that the defect held. A relaxation stops, often at its first step in the second functional, once it is predicted to gain under 4 meV more in the first or 8 meV in the second, and that gain is counted. One that runs out of steps may have up to 50 meV left. The size correction (after Kumagai and Oba) uses a static permittivity of 8.2 to 9.0 by axis, from our DFT code's perturbation theory with r²SCAN. That functional gives this crystal next to no gap, so the permittivity is a rough one, from a coarse k-mesh that avoids the points of high symmetry.", "Only the nearest neighbours are listed, so longer bonds may be left out.", "The remaining notes are on the crystal's structure and ground state.", "r²SCAN puts Cu's and Ag's filled d levels too high, so such a compound's gap is typically 0.8 to 1.5 eV too narrow, and can close."], "caution": "Some of these results are doubtful; see the notes after them.", "values": {"host_band_gap_eV": 0.81, "stable_charges": [0, -1], "transition_levels": [{"charges": "0/-1", "above_valence_band_eV": 0.54, "below_conduction_band_eV": 0.27}]}, "structure": {"origin_choice": 2, "cell": {"a": 7.024, "c": 18.122}, "sites": [["Ag", "8e", 0, 0.25, 0.111], ["Ag", "16f", 0.2022, 0, 0], ["Si", "4a", 0, 0.75, 0.125], ["Se", "4b", 0, 0.25, 0.375], ["O", "16h", 0, 0.057, 0.4268], ["O", "16h", 0, 0.0577, 0.8231]], "relaxed_in": "r²SCAN", "starting_structure": "a guess, made by putting other elements into another crystal's structure, and relaxing or resizing it with learned potentials"}, "ground_state": {"method": "r²SCAN", "program": "our DFT code", "energy_above_hull_meV_per_atom": 0, "magnetic_order": "none"}, "notes_on_the_results": {"notes": ["VASP then ran HSE06 on two of the defect's structures and on the perfect cell, with the atoms held. Those are the states that were stable in r²SCAN or might become so, and the hybrid hasn't tested any other charge. The valence-band top is the perfect cell's highest level, moved by r²SCAN's step from its k-point to the true top, and the gap of 0.8 eV is HSE06's by our DFT code.", "As the Fermi level rises through the gap, the defect's charge goes from 0 to −1. (0/−1) lies 0.54 eV above the valence-band top and 0.27 eV below the conduction-band bottom. No positive state was found to be stable in the gap.", "Counting from the valence-band top, the study from r²SCAN's energies, in the same gap, has no level in the gap.", "At a charge of −1, it has 4 O at 1.49 Å, where Si had 4 O at 1.65 Å. At a charge of 0, with one unpaired electron and 63% of the atoms' spin on four O and three Ag, it has 4 O at 1.49 Å, where Si had 4 O at 1.65 Å.", "Not every starting structure settled in the search for a distortion that traps a hole at a charge of −1, so a lower state at a charge of 0 may have been missed.", "In r²SCAN the crystal's bands meet or nearly do, so its step to the valence-band top is rough."]}, "run_times": {"this_property": ["Our DFT code, r²SCAN single point (32 atoms, 32 k-points): 19 s on 4 vCPUs (AMD EPYC).", "Our DFT code, HSE06 single point, 2 runs (32 atoms, 32 k-points): 2.8 to 3.0 min each on 16 vCPUs (AMD EPYC).", "Our DFT code, HSE06 single point with band energies (32 atoms, 32 k-points, bands at 3 k-points): 2.7 min on 32 vCPUs (AMD EPYC).", "Our DFT code, r²SCAN single point with band energies (32 atoms, 75 k-points, bands at 4 k-points): 11 s on 16 vCPUs (AMD EPYC).", "Our DFT code, r²SCAN DFPT permittivity and Born charges with their ground state (32 atoms, 3×3×3 k-mesh): 12 min on 16 vCPUs (AMD EPYC).", "Our DFT code, r²SCAN DFPT Γ-point phonons with their ground state (32 atoms, 3×3×3 k-mesh): 43 min on 16 vCPUs (AMD EPYC).", "pydefect, finite-size charge corrections, 9 runs: 2 to 3 s each on 4 vCPUs (AMD EPYC), summing to 21 s.", "Its runs, timed or not, include those on the perfect crystal, and the semilocal search for the defect's structures."]}}